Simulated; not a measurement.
{"formula": "V2AlN", "space_group": "P6_3/mmc", "property": "relaxed structure and formation energy", "method": {"name": "r²SCAN", "program": "dft", "known_error": "On magnetic metals in our tests, it missed measured formation enthalpies by 0.08 eV per atom and volumes by 2% on average. Its competing phases and elements may have used any of our builds. Put on one zero, their energies agreed within 0.13 meV per atom in nine of ten, but about one magnetic run in fifty ended in another state."}, "notes": ["A learned potential took the relaxation's first steps, and DFT finished it. No distortion of lower symmetry was looked for, except any that an order of spins or orbitals brings, so the crystal may be unstable against one.", "In our tests the cohesive energies of 22 transition metals missed by 0.4 eV per atom on average, and a compound carries its elements' errors in proportion.", "The states at the Fermi level are averaged over about 0.1 eV.", "The formation energy is relative to bcc V, fcc Al and N₂ molecules.", "Our list of phases has no other structure of this formula, so none was compared."], "caution": "Some of these results are doubtful; see the notes after them.", "structure": {"cell": {"a": 2.85, "c": 13.263}, "sites": [["V", "4f", "1/3", "2/3", 0.5863], ["Al", "2c", "1/3", "2/3", 0.25], ["N", "2a", 0, 0, 0]], "relaxed_in": "r²SCAN", "before_relaxation": {"source": "a calculated one, made by putting other elements into a structure from the Materials Project or the Crystallography Open Database and relaxing it with the learned potential PET-OMat", "space_group": "P6_3/mmc", "cell": {"a": 2.884, "c": 13.079}, "sites": [["V", "4f", "1/3", "2/3", 0.5844], ["Al", "2c", "1/3", "2/3", 0.25], ["N", "2a", 0, 0, 0]]}}, "values": {"formation_energy_eV_per_atom": -0.896, "energy_above_hull_meV_per_atom": 40, "cohesive_energy_eV_per_atom": 5.33, "band_gap_eV": 0.0, "states_at_fermi_level_per_eV_per_atom": 0.5, "unenhanced_sommerfeld_coefficient_mJ_per_K2_per_mol_of_atoms": 1.18, "density_g_per_cm3": 5.08, "volume_Å3_per_atom": 11.67, "magnetic_order": "antiferromagnetic", "kind_of_order_is_decided_in_this_method": true, "net_moment_μB_per_formula_unit": 0.0, "dimensions_of_bonding": 3, "is_polar": false, "nearest_neighbours_Å": {"V–N": 2.0, "V–Al": 2.72}, "neighbours": {"V": "3 N at 2.00 Å, 3 Al at 2.72 Å and 9 V (3 at 2.82 and 6 at 2.85 Å)", "Al": "6 V at 2.72 Å and 6 Al at 2.85 Å [anticuboctahedron]", "N": "6 V at 2.00 Å [NV₆ octahedron]"}, "lowest_mixture_of_other_formulas": [{"formula": "V2N", "space_group": "P-31m", "share_of_atoms": 0.5, "formation_energy_eV_per_atom": -1.094, "structure_is_from": "the Materials Project"}, {"formula": "VAl", "space_group": "P2_1/m", "share_of_atoms": 0.333, "formation_energy_eV_per_atom": -0.351, "structure_is_from": "OQMD"}, {"formula": "AlN", "space_group": "P6_3mc", "share_of_atoms": 0.167, "formation_energy_eV_per_atom": -1.631, "structure_is_from": "the Materials Project"}], "energy_above_that_mixture_meV_per_atom": 40}, "notes_on_the_results": {"notes": ["The hull is built from a list of measured and predicted phases of these elements, in the same method. Most of those were relaxed by a learned potential and then loosely by DFT, which in a few left the potential's cell as it was. Where a further search of such a phase's structure and magnetic order ended lower and lowers the hull, that result counts.", "Through its 3 N, V shares edges with 3 V, and corners with 9 V (V–N–V 91 to 180°). That count leaves out Al.", "The relaxed crystal is itself among the listed phases, one built by analogy with a form of V₂GaN.", "DFT often gives a metal weak moments that the real one lacks, so this one's may not be real.", "In its magnetic order, a distortion strains the crystal by up to 0.4%, which is averaged out in the structure that is given."]}, "run_times": {"relaxation_and_ground_state": ["r²SCAN single point, 14 runs: from 4 s (8 atoms, 128 k-points, spin-polarised) to 29 s (16 atoms, 600 k-points, spin-polarised) on 4 vCPUs, summing to 2.9 min.", "r²SCAN single point, 2 runs (16 atoms, 216 k-points, spin-polarised, light settings): 11 s each on 16 vCPUs (AMD EPYC).", "r²SCAN relaxation, 3 runs (8 atoms): from 11 s (1,200 k-points, 5 steps) to 17 s (507 k-points, 8 steps) on 4 vCPUs, summing to 40 s.", "r²SCAN relaxation (8 atoms, 1,156 k-points, 5 steps): 9 s on 16 vCPUs (AMD EPYC).", "r²SCAN relaxation (16 atoms, 200 k-points, spin-polarised, 6 steps): 4 s on one H100 GPU.", "r²SCAN single point with band energies (16 atoms, 600 k-points, bands at 234 k-points, spin-polarised): 47 s on 16 vCPUs (Intel Xeon).", "Together these used 35 vCPU-minutes and 4 s of an H100."]}}